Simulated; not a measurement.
{"formula": "AgNi(SO4)2", "space_group": "R-3", "property": "magnetic ground state among collinear orders", "method": {"name": "r²SCAN", "program": "dft", "known_error": "On insulators without a U in our tests, it told rightly whether a magnet has a net moment or is an antiferromagnet in 124 of 135, missed measured ordered moments by 0.4 μB on average, and gave an order to 9 of 22 that really have none. Its competing phases and elements may have used any of our builds. Put on one zero, their energies agreed within 0.13 meV per atom in nine of ten, but about one magnetic run in fifty ended in another state."}, "notes": ["The moments are spins alone, and a site's is that within a sphere whose radius is about 0.4 of its atom's shortest bond.", "A label such as O1 counts that element's sites, in the structure's order."], "caution": "Some of these results are doubtful; see the notes after them.", "values": {"magnetic_order": "antiferromagnetic", "kind_of_order_is_decided_in_this_method": true, "net_moment_μB_per_formula_unit": 0.0, "site_moments_μB": {"Ni": [1.1, -1.1], "O1": [0.04, -0.04], "O2": [0.04, -0.04]}, "list_of_orders": [{"order": "the ground state's order (spins opposed in none of the Ni–Ni pairs at 4.57 Å, all at 4.65 Å and all at 7.75 Å)", "energy_meV_per_magnetic_atom": -1.2}, {"order": "spins opposed in none of the Ni–Ni pairs at 4.57 Å, all at 4.65 Å and none at 7.75 Å", "energy_meV_per_magnetic_atom": -1.1}, {"order": "parallel spins", "energy_meV_per_magnetic_atom": 0}, {"order": "spins opposed in all of the Ni–Ni pairs at 4.57 Å, none at 4.65 Å and none at 7.75 Å", "energy_meV_per_magnetic_atom": 0.1}]}, "structure": {"cell": {"a": 4.632, "c": 22.037}, "sites": [["Ag", "3a", 0, 0, 0], ["Ni", "3b", 0, 0, 0.5], ["S", "6c", 0, 0, 0.2423], ["O", "6c", 0, 0, 0.3087], ["O", "18f", 0.0176, 0.3126, 0.2205]], "relaxed_in": "r²SCAN", "starting_structure": "a calculated one from the Alexandria database"}, "ground_state": {"method": "r²SCAN", "program": "dft", "energy_above_hull_meV_per_atom": 56}, "notes_on_the_results": {"notes": ["By their coarse meshes of k-points, the list's energies can be several meV off.", "The crystal lies 56 meV per atom above another structure of this formula, one from our own calculations in space group P-1.", "Spins are opposed in 2/3 of the Ni–Ni pairs at 4.63 Å. The spins form alternating (012) layers, 3.8 Å apart.", "This is the lowest state found from 20 collinear starts. The list's distances and energies, per Ni, are from rougher runs with fewer k-points, on one structure close to the final one. With the two compared states relaxed and with the full k-points, this state lies 1.3 meV per Ni below parallel spins. The list leaves out further states, from +0.3 up.", "The starting structure's symmetry leaves electrons in a partly filled degenerate level, so strains that split it were tried too, and led to this state. Parallel spins weren't found with the same distortion, so the small difference between the two may hold more than a coupling of the spins.", "A distortion to a lower symmetry strains the crystal by up to 2.7% and shifts atoms by up to 0.06 Å, which is averaged out in the structure that is given. Before that averaging, Ni has 6 O (4 at 1.91 and 2 at 2.06 Å).", "Without a U, the gap in r²SCAN of a compound with moments on an open d shell can be several times too narrow."]}}